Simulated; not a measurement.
{"formula": "LiCmCl4", "space_group": "I4_1/a", "property": "relaxed structure and formation energy", "method": {"name": "r²SCAN", "program": "dft", "known_error": "On compounds of Pa to Cm in our tests, with or without rVV10, it missed over 50 measured formation enthalpies by 0.07 to 0.08 eV per atom and 147 volumes by 2.2% on average."}, "notes": ["DFT took every step of the relaxation. No distortion of lower symmetry was looked for, except any that an order of spins or orbitals brings, so the crystal may be unstable against one.", "The values with spin–orbit coupling rest on a further run, with no atom moved and the spins started along c. All the others leave it out. With Pa to Cm we haven't tested the coupling's effect on the formation energy against measurement, and it can differ much between functionals and between programs.", "The hull is built from a list of measured and predicted phases of these elements, in the same method. Most of those were relaxed by a learned potential and then loosely by DFT, which in a few left the potential's cell as it was.", "In our tests the cohesive energies of Th to Cm missed by up to 1 eV per atom.", "The density takes Cm's mass number as 247.", "The formation energy is relative to bcc Li, antiferromagnetic distorted double hcp Cm and Cl₂ molecules.", "Nearly all the compounds of Cm from which the hull is built are copies of like elements' compounds, so a missing competing phase is likelier than usual.", "Curium has no stable isotope, so this crystal is radioactive.", "The gap of a halide in r²SCAN is typically 25 to 35% too narrow, by our tests.", "With spin–orbit coupling a gap in r²SCAN is usually too narrow, so it needn't be nearer the real one than the gap without.", "r²SCAN can choose the wrong magnetic order, or give one to a crystal that really has none."], "caution": "Some of these results are doubtful; see the notes after them.", "values": {"formation_energy_eV_per_atom": -2.387, "energy_above_hull_meV_per_atom": 5, "cohesive_energy_eV_per_atom": 4.15, "band_gap_eV": 3.83, "gap_is_direct": false, "least_direct_gap_eV": 4.01, "density_g_per_cm3": 4.65, "volume_Å3_per_atom": 23.58, "magnetic_order": "ferromagnetic", "kind_of_order_is_decided_in_this_method": false, "net_moment_μB_per_formula_unit": 7.0, "formation_energy_with_spin_orbit_eV_per_atom": -2.371, "band_gap_with_spin_orbit_eV": 3.46, "dimensions_of_bonding": 3, "is_polar": false, "nearest_neighbours_Å": {"Li–Cl": 2.38, "Cm–Cl": 2.8}, "neighbours": {"Li": "4 Cl at 2.38 Å [LiCl₄ tetrahedron, angles 102 to 127°]", "Cm": "8 Cl (4 at 2.80 and 4 at 2.90 Å) [CmCl₈ triangular dodecahedron]", "Cl": "1 Li at 2.38 Å and 2 Cm at 2.80 and 2.90 Å"}, "lowest_mixture_of_other_formulas": [{"formula": "CmCl3", "space_group": "P6_3/m", "share_of_atoms": 0.667, "formation_energy_eV_per_atom": -2.553}, {"formula": "LiCl", "space_group": "Fm-3m", "share_of_atoms": 0.333, "formation_energy_eV_per_atom": -2.071, "structure_is_from": "the Materials Project"}], "energy_above_that_mixture_meV_per_atom": 5}, "structure": {"origin_choice": 2, "cell": {"a": 6.513, "c": 13.341}, "sites": [["Li", "4a", 0, 0.25, 0.125], ["Cm", "4b", 0, 0.25, 0.625], ["Cl", "16f", 0.1684, 0.0307, 0.795]], "relaxed_in": "r²SCAN", "before_relaxation": {"source": "a guess, made by putting other elements into another crystal's structure, with its cell estimated from like compounds, by learned potentials and a fit to DFT's volumes", "space_group": "I4_1/a", "origin_choice": 2, "cell": {"a": 6.536, "c": 13.344}, "sites": [["Li", "4a", 0, 0.25, 0.125], ["Cm", "4b", 0, 0.25, 0.625], ["Cl", "16f", 0.1667, 0.0301, 0.7943]]}}, "notes_on_the_results": {"notes": ["The lowest orders that were compared lie within 1 meV per magnetic atom of each other, so in this method the crystal would order only below about 10 K, if at all, unless other pairs of spins couple more strongly.", "Through its 4 Cl, Li shares corners with 8 Cm. Through its 8 Cl, Cm shares edges with 4 Cm, and corners with 8 Li.", "Another structure of this formula, one built by analogy with a form of NaGdCl₄, in space group P-1, lies 32 meV per atom above the crystal.", "The relaxed crystal is itself among the listed phases, one built by analogy with a form of LiGdCl₄.", "The magnetic order is undecided, since the lowest states are too close to rank with confidence.", "The band gap runs from the top of the valence bands at a point near k = (0.22, 0.19, 1) in the majority spin to the bottom of the conduction bands at a point near k = (0.45, 0.1, 0) in the other. The least direct gap within one spin lies at Γ. Here k is in the reciprocal axes of the conventional cell."]}, "run_times": {"relaxation_and_ground_state": ["r²SCAN single point, 6 runs (spin-polarised): from 10 s (12 atoms, 32 k-points) to 29 s (12 atoms, 128 k-points) on 4 vCPUs (AMD EPYC), summing to 1.8 min.", "r²SCAN single point, 4 runs (24 atoms, spin-polarised): from 22 s (64 k-points) to 27 s (32 k-points, light settings) on 16 vCPUs, summing to 96 s.", "r²SCAN relaxation (12 atoms, 32 k-points, spin-polarised, 7 steps): 34 s on 16 vCPUs (Intel Xeon).", "r²SCAN single point with band energies, 2 runs (12 atoms, 128 k-points, spin-polarised): 12 s (bands at 51 k-points) and 28 s (bands at 26 k-points) on 16 vCPUs.", "r²SCAN single point with band energies (12 atoms, 3×3×3 k-mesh, bands at 16 k-points, spin-polarised): 32 s on 4 vCPUs (Intel Xeon).", "r²SCAN+SOC single point with band energies, 2 runs (12 atoms, 3×3×3 k-mesh): 63 s (bands at 16 k-points) and 3.5 min (with a search for the band edges over many further k-points) on 16 vCPUs (Intel Xeon).", "Together these used 2.1 vCPU-hours."]}}